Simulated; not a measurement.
{"formula": "Mg14ZnMnO16", "space_group": "Pmmm", "property": "altermagnetism and spin splitting", "method": {"name": "r²SCAN+U (U = 1.7 eV on Mn)", "program": "dft", "known_error": "Its classing of a given order agreed with a second analysis for all 137 antiferromagnets in our tests, so it is as sure as the calculated order and structure."}, "notes": ["The remaining notes are on the crystal's structure and ground state.", "In our tests on oxides of divalent Mn or Ni, the gap in r²SCAN with a U was mostly too narrow, by up to 1.8 eV.", "r²SCAN+U can choose the wrong magnetic order, or give one to a crystal that really has none."], "structure": {"cell": {"a": 4.229, "b": 8.45, "c": 8.464}, "sites": [["Mg", "1a", 0, 0, 0], ["Mg", "1e", 0, 0.5, 0], ["Mg", "2o", 0.5, 0.2497, 0], ["Mg", "2p", 0.5, 0.2475, 0.5], ["Mg", "2s", 0.5, 0, 0.2498], ["Mg", "2t", 0.5, 0.5, 0.2479], ["Mg", "4u", 0, 0.2487, 0.2488], ["Zn", "1c", 0, 0, 0.5], ["Mn", "1g", 0, 0.5, 0.5], ["O", "1b", 0.5, 0, 0], ["O", "1d", 0.5, 0, 0.5], ["O", "1f", 0.5, 0.5, 0], ["O", "1h", 0.5, 0.5, 0.5], ["O", "2m", 0, 0.2494, 0], ["O", "2n", 0, 0.2448, 0.5], ["O", "2q", 0, 0, 0.245], ["O", "2r", 0, 0.5, 0.2426], ["O", "4v", 0.5, 0.25, 0.2508]], "relaxed_in": "r²SCAN+U (U = 1.7 eV on Mn)", "starting_structure": "a calculated one from the Materials Project"}, "values": {"is_altermagnet": false, "largest_spin_moment_within_a_sphere_μB": 4.14}, "ground_state": {"method": "r²SCAN+U", "program": "dft", "energy_above_hull_meV_per_atom": 13, "magnetic_order": "antiferromagnetic"}, "notes_on_the_results": {"notes": ["In the calculated order, spins are opposed in all of the Mn–Mn pairs at 4.23 Å. The real crystal's pattern can be another.", "It isn't an altermagnet, since a translation takes one spin's atoms to the other's, which makes the two spins' bands the same at every k-point. None of the orders that were searched is one."]}}